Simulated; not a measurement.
{"formula": "NbMnGe", "space_group": "P-62m", "property": "magnetic moments under pressure", "method": {"name": "r²SCAN, from cells of slightly less and more volume with the shape and atoms relaxed, at 0 K", "program": "dft", "known_error": "In our tests of r²SCAN on three strongly magnetic metals, the net moment's fall with pressure was within 12% of the measured one in two of them, but three times too small in YFe₂, and in 29 crystals whose d ln m/d ln V was 1 or more, another meta-GGA found no magnetic order in half, and typically differed by a factor of two in the rest."}, "notes": ["r²SCAN can give V, Cr or Mn moments that are too large, or that the real metal lacks, and may then make it far too soft. In one test, on ten metals in which a third or more of the atoms were of those elements and had at least 1 μB, three bulk moduli were 24 to 43% below the measured ones, and the rest within 18%.", "The remaining notes are on the crystal's structure and ground state.", "A non-collinear magnetic order, of which none was calculated, may be lower.", "r²SCAN can give a metal moments that are too large, or that the real one lacks, and can choose the wrong order.", "r²SCAN's large moments on Mn made several metals' volumes over 5% too large in our tests."], "caution": "The crystal's structure or ground state is in some doubt; see the notes after the results.", "values": {"log_moment_slope_with_log_volume": 1.04, "hydrostatic_bulk_modulus_GPa": 152}, "structure": {"cell": {"a": 6.649, "c": 3.618}, "sites": [["Nb", "3f", 0.4113, 0, 0], ["Mn", "3g", 0.7486, 0, 0.5], ["Ge", "1a", 0, 0, 0], ["Ge", "2d", "1/3", "2/3", 0.5]], "relaxed_in": "r²SCAN", "starting_structure": "a measured one from the Crystallography Open Database"}, "ground_state": {"method": "r²SCAN", "program": "dft", "energy_above_hull_meV_per_atom": 0, "magnetic_order": "antiferromagnetic"}, "notes_on_the_results": {"notes": ["With 2% less and more volume (steps of 0.02 in ln V), and the shape and atoms relaxed, in the same magnetic order, the pressure changes by +3.18 and −2.91 GPa, which is a bulk modulus of 152 GPa. Each 1% of volume changes a by 0.34% and c by 0.33%.", "The integral of the spin density's size, which is 1.32 μB per atom, changes by −2.10% when squeezed and by +2.06% when stretched, so d ln m/d ln V is 1.04.", "The remaining notes are on the crystal's structure and ground state.", "In its magnetic order, a distortion shifts atoms by up to 0.02 Å, which is averaged out in the structure that is given."]}, "run_times": {"this_property": ["r²SCAN relaxation in a fixed cell, 6 runs (18 atoms, 360 k-points, spin-polarised): from 49 s (1 step) to 2.3 min (5 steps) on 16 vCPUs (AMD EPYC), summing to 9.3 min."]}}